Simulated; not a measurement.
{"material": "amorphous SiO₂/largely crystalline HfO₂ with an oxide layer of 50% Mg and 50% Sc", "family": "dipole layers between amorphous silica and largely crystalline hafnia", "design": {"dopant": "Sc", "codopant": "Mg", "share": 50}, "added_cations_1e14_per_cm2": {"Mg": 3.63, "Sc": 3.63}, "method": "Learned potentials made this structure. NEP89 quenched the two films, and PET-MAD relaxed them, and then, with every mass set to 25 u, melted the middle of the stack at 5000 K, held it at 3200 K for 4.5 ps, cooled it to 1400 K in 9 ps and then to 100 K, and relaxed it. r²SCAN at 500 eV (PAW, Γ point, dipole correction) then relaxed it for up to 12 steps, towards 0.12 eV/Å. Atoms tagged 0 stayed where the potentials put them, and those tagged 2 moved as one body. The undoped stacks' and crystalline oxides' values were calculated beforehand in the DFT code, with the same PAW files. A threshold shift is the vacuum step of a blank, which is the same stack with a layer of HfO₂, less this stack's.", "check_against_measurements": "This method missed its check: for six elements, differences between mean shifts were 0.32 V off, where 0.25 was allowed and predicting no change gives 0.44. That supports a large change's direction, and not its size. The other quantities are unchecked. Measured with Sc alone, in other stacks: −0.05 V for a whole film of its oxide, with fixed charge taken out (Adachi et al., ECS Transactions 11(4), 157, 2007).", "limits": "There is no silicon channel, gate metal or fixed charge, and the layer was put at the interface by hand. The potentials have no explicit long-range electrostatics. PET-MAD's energies favour large dipoles more than r²SCAN's do, so it probably exaggerates differences between layers. The slab's free faces can set its gap. The melt's height is fixed by an assumed volume for each oxide, which the added thickness mostly repeats.", "note": "This is one small glass. Its step scatters from glass to glass by 0.6 to 1.2 V, depending on the layer, so only the mean of many is a prediction. A state's shares are as the DFT code divides it among the atoms, and another division would give other shares.", "zero_of_the_shifts": "The blank only adds HfO₂ to HfO₂, which should shift nothing, yet its vacuum step lies 0.26 ± 0.05 V from that of the stack with no layer, for an unknown cause. So the zero of these shifts is unsure by about that much, and those from the blank were mostly more negative than the measured ones.", "threshold_shift_of_all_cells_V": {"mean": -0.277, "standard_error": 0.072, "cells": 128, "mean_from_the_stack_with_no_layer": -0.012}, "r2SCAN": {"vacuum_step_hafnia_less_silica_eV": -1.736, "slab_gap_eV": 3.778, "highest_filled_state_shares": {"O": 0.94, "Si": 0.0, "Hf": 0.02, "Mg": 0.03, "Sc": 0.0}, "lowest_empty_state_shares": {"O": 0.39, "Si": 0.0, "Hf": 0.6, "Mg": 0.0, "Sc": 0.01}, "threshold_shift_V": 0.939, "largest_force_left_eV_per_angstrom": 0.093, "dopants": {"Mg": {"effective_coordination_number": 4.19, "oxygen_bond_angstrom": 2.0, "share_of_its_oxygens_on_Si": 0.43, "share_of_its_oxygens_on_Hf": 0.64}, "Sc": {"effective_coordination_number": 4.52, "oxygen_bond_angstrom": 2.058, "share_of_its_oxygens_on_Si": 0.13, "share_of_its_oxygens_on_Hf": 0.87}}, "Si_O_Si_bridges": 45, "oxygens_on_one_Si": 6, "O_O_bonds": 0}, "structure_from_the_learned_potentials": {"cell_angstrom": [10.5, 10.5, 28.0], "elements": "O Si O O Si O O O Si O O O Si Si O O Si O O Si Si Si O O O O O O O Si Si O O Si O Si Si O Si O O O O O O O Si O O Si O Si O Si O Si O O O Si O O O Si O O Si Si O O O O O O Hf O O Hf O Hf O Hf O O Hf O O O O O O Hf O O Hf Hf O O Hf O Hf O O O O O O Hf Hf Hf O Hf O Hf Hf O Hf O O O O Hf O O O Hf Hf O O Hf O O O Hf O O Hf O O O Hf O O O O Mg O Mg Mg O Sc O O O Mg O O O Sc Sc O Sc", "tags": "111010011110011110000000011011011100110100001000111110100110100100001011222122221211212122112121111122112111112221121122112212211222121112221221111111111111111111", "positions_angstrom": [[0.263, 8.6, 12.132], [8.13, 9.231, 14.627], [5.948, 6.135, 8.941], [5.727, 4.44, 7.139], [4.946, 8.704, 11.247], [9.86, 3.636, 5.739], [4.069, 10.345, 7.478], [7.732, 7.584, 10.201], [0.71, 1.662, 11.662], [6.812, 3.811, 9.478], [5.552, 7.779, 12.411], [3.89, 1.062, 5.135], [5.192, 7.603, 5.923], [6.043, 0.968, 10.671], [0.845, 4.714, 9.781], [3.2, 5.779, 8.968], [1.596, 6.015, 9.092], [2.062, 2.992, 5.488], [9.553, 6.292, 5.897], [6.739, 4.906, 8.296], [4.602, 10.347, 5.932], [10.162, 10.208, 6.365], [0.714, 2.523, 7.675], [4.682, 3.587, 5.051], [3.867, 2.398, 7.394], [7.797, 0.317, 14.874], [2.168, 1.19, 12.175], [0.279, 1.008, 5.568], [8.895, 2.262, 8.918], [8.433, 8.595, 9.237], [3.622, 2.554, 5.774], [1.344, 7.239, 10.144], [4.807, 1.488, 11.624], [9.549, 9.628, 11.874], [6.201, 0.14, 6.1], [4.479, 6.776, 8.767], [0.989, 7.195, 11.734], [0.576, 1.433, 10.097], [4.22, 1.172, 8.42], [3.191, 0.955, 9.683], [7.399, 4.626, 5.163], [4.439, 8.884, 5.225], [8.222, 4.952, 7.61], [5.248, 6.187, 5.129], [5.676, 1.307, 9.112], [1.017, 6.368, 7.605], [5.783, 4.693, 5.546], [9.318, 7.638, 8.233], [10.462, 5.898, 11.933], [10.466, 4.487, 11.148], [3.638, 9.618, 11.659], [3.432, 0.675, 11.282], [10.042, 0.683, 12.377], [8.778, 4.847, 6.064], [6.093, 9.862, 10.875], [7.301, 9.563, 6.603], [8.658, 9.953, 5.824], [0.59, 3.231, 12.038], [2.198, 6.944, 12.729], [10.303, 7.266, 6.989], [7.4, 1.78, 11.03], [10.142, 0.188, 7.919], [4.367, 7.405, 7.294], [8.023, 2.96, 10.078], [7.586, 9.566, 8.205], [0.325, 8.695, 6.335], [10.347, 1.604, 8.686], [0.586, 2.57, 6.06], [8.96, 3.988, 10.891], [6.732, 8.081, 6.2], [9.194, 9.669, 10.304], [4.451, 7.919, 9.917], [8.776, 9.473, 20.934], [5.276, 6.75, 21.134], [1.777, 8.225, 22.52], [7.45, 8.177, 18.41], [3.518, 1.829, 22.943], [0.023, 0.388, 21.413], [5.269, 4.221, 20.937], [0.023, 5.637, 21.42], [8.569, 2.8, 17.402], [5.278, 8.224, 22.524], [0.365, 1.099, 15.282], [0.016, 5.872, 15.105], [7.024, 0.386, 21.421], [3.31, 2.81, 18.903], [7.022, 1.826, 22.948], [5.763, 2.372, 18.048], [0.026, 9.52, 22.887], [1.774, 6.75, 21.132], [0.029, 8.535, 17.867], [8.831, 4.361, 18.698], [1.773, 1.501, 21.128], [7.076, 0.069, 19.339], [8.77, 2.973, 22.524], [1.798, 9.497, 18.86], [0.04, 0.242, 19.306], [2.871, 4.185, 14.403], [7.008, 1.442, 16.664], [1.779, 7.738, 15.93], [1.77, 2.972, 22.521], [7.029, 9.52, 22.897], [1.22, 3.042, 17.001], [1.772, 0.264, 17.291], [3.526, 7.08, 22.943], [5.506, 0.005, 17.137], [3.665, 10.419, 19.223], [5.075, 4.011, 18.906], [10.38, 1.645, 17.638], [3.533, 6.659, 17.175], [0.023, 1.825, 22.944], [3.524, 5.637, 21.418], [8.775, 6.751, 21.133], [4.81, 4.062, 15.347], [1.743, 4.111, 18.769], [8.773, 1.503, 21.131], [8.535, 5.129, 14.803], [2.736, 7.896, 18.521], [3.528, 9.522, 22.895], [0.027, 7.078, 22.948], [8.831, 0.294, 17.275], [0.188, 6.62, 16.994], [5.281, 9.471, 20.938], [5.274, 1.499, 21.134], [6.953, 5.008, 19.182], [8.777, 8.224, 22.521], [7.023, 5.636, 21.422], [7.729, 6.106, 13.341], [10.494, 5.582, 19.1], [3.523, 0.387, 21.418], [7.014, 4.268, 22.898], [1.78, 9.472, 20.934], [4.062, 6.379, 15.149], [5.27, 2.974, 22.523], [5.217, 7.594, 17.614], [10.468, 3.006, 19.139], [5.581, 9.265, 18.706], [8.765, 4.223, 20.94], [7.028, 7.076, 22.949], [1.771, 4.221, 20.938], [8.798, 9.516, 18.798], [0.016, 4.268, 22.894], [3.519, 4.272, 22.895], [6.254, 2.657, 15.352], [3.482, 5.396, 19.314], [6.974, 6.884, 16.949], [8.994, 3.375, 14.273], [9.23, 1.514, 14.181], [5.876, 6.909, 14.228], [9.608, 8.831, 15.166], [1.9, 2.61, 15.215], [3.685, 2.248, 15.887], [8.33, 9.158, 12.891], [7.058, 8.186, 15.207], [7.463, 7.371, 11.996], [4.494, 4.759, 17.142], [1.806, 5.484, 17.223], [8.775, 5.745, 17.062], [2.107, 6.112, 14.464], [0.748, 9.566, 15.843], [6.513, 5.374, 15.5], [3.902, 1.326, 17.646]]}, "structure_after_r2SCAN": {"cell_angstrom": [10.5, 10.5, 28.0], "elements": "O Si O O Si O O O Si O O O Si Si O O Si O O Si Si Si O O O O O O O Si Si O O Si O Si Si O Si O O O O O O O Si O O Si O Si O Si O Si O O O Si O O O Si O O Si Si O O O O O O Hf O O Hf O Hf O Hf O O Hf O O O O O O Hf O O Hf Hf O O Hf O Hf O O O O O O Hf Hf Hf O Hf O Hf Hf O Hf O O O O Hf O O O Hf Hf O O Hf O O O Hf O O Hf O O O Hf O O O O Mg O Mg Mg O Sc O O O Mg O O O Sc Sc O Sc", "tags": "111010011110011110000000011011011100110100001000111110100110100100001011222122221211212122112121111122112111112221121122112212211222121112221221111111111111111111", "positions_angstrom": [[0.281, 8.65, 12.08], [8.198, 9.389, 14.544], [5.944, 6.132, 8.938], [5.727, 4.44, 7.139], [4.959, 8.728, 11.216], [9.86, 3.636, 5.739], [4.069, 10.345, 7.478], [7.731, 7.598, 10.173], [0.753, 1.693, 11.632], [6.838, 3.832, 9.493], [5.587, 7.824, 12.377], [3.89, 1.062, 5.135], [5.192, 7.603, 5.923], [6.059, 0.991, 10.653], [0.867, 4.73, 9.773], [3.203, 5.788, 8.982], [1.6, 6.031, 9.081], [2.062, 2.992, 5.488], [9.553, 6.292, 5.897], [6.739, 4.906, 8.296], [4.602, 10.347, 5.932], [10.162, 10.208, 6.365], [0.714, 2.523, 7.675], [4.682, 3.587, 5.051], [3.867, 2.398, 7.394], [7.864, 0.478, 14.754], [2.198, 1.21, 12.163], [0.279, 1.008, 5.568], [8.9, 2.264, 8.921], [8.444, 8.606, 9.22], [3.622, 2.554, 5.774], [1.319, 7.28, 10.085], [4.828, 1.507, 11.613], [9.575, 9.684, 11.822], [6.201, 0.14, 6.1], [4.479, 6.776, 8.767], [1.011, 7.251, 11.676], [0.614, 1.45, 10.075], [4.22, 1.172, 8.42], [3.2, 0.962, 9.681], [7.399, 4.626, 5.163], [4.439, 8.884, 5.225], [8.222, 4.952, 7.61], [5.248, 6.187, 5.129], [5.68, 1.332, 9.098], [1.017, 6.368, 7.605], [5.783, 4.693, 5.546], [9.318, 7.638, 8.233], [10.52, 5.93, 11.925], [10.51, 4.514, 11.147], [3.657, 9.638, 11.655], [3.459, 0.69, 11.272], [10.07, 0.734, 12.326], [8.778, 4.847, 6.064], [6.1, 9.885, 10.834], [7.301, 9.563, 6.603], [8.658, 9.953, 5.824], [0.664, 3.26, 12.02], [2.271, 7.044, 12.612], [10.303, 7.266, 6.989], [7.414, 1.798, 11.029], [10.142, 0.188, 7.919], [4.367, 7.405, 7.294], [8.048, 2.977, 10.086], [7.586, 9.566, 8.205], [0.325, 8.695, 6.335], [10.347, 1.604, 8.686], [0.586, 2.57, 6.06], [9.01, 3.984, 10.897], [6.732, 8.081, 6.2], [9.208, 9.698, 10.261], [4.456, 7.938, 9.898], [8.886, 9.686, 20.785], [5.387, 6.964, 20.984], [1.888, 8.438, 22.37], [7.555, 8.397, 18.294], [3.629, 2.042, 22.794], [0.134, 0.601, 21.264], [5.38, 4.434, 20.787], [0.134, 5.85, 21.271], [8.669, 3.021, 17.266], [5.389, 8.437, 22.374], [0.461, 1.285, 15.138], [0.112, 6.065, 15.023], [7.135, 0.6, 21.271], [3.439, 3.016, 18.79], [7.133, 2.039, 22.799], [5.862, 2.592, 17.878], [0.137, 9.733, 22.737], [1.885, 6.963, 20.982], [0.119, 8.755, 17.74], [8.941, 4.572, 18.566], [1.884, 1.714, 20.978], [7.184, 0.304, 19.185], [8.881, 3.186, 22.375], [1.904, 9.714, 18.715], [0.142, 0.472, 19.154], [2.962, 4.355, 14.296], [7.108, 1.646, 16.52], [1.867, 7.942, 15.802], [1.881, 3.185, 22.371], [7.14, 9.733, 22.747], [1.376, 3.21, 16.868], [1.884, 0.458, 17.132], [3.636, 7.293, 22.794], [5.608, 0.203, 17.0], [3.774, 10.619, 19.078], [5.188, 4.221, 18.758], [10.484, 1.869, 17.487], [3.637, 6.857, 17.053], [0.133, 2.038, 22.795], [3.635, 5.85, 21.269], [8.886, 6.964, 20.983], [4.907, 4.225, 15.226], [1.87, 4.307, 18.617], [8.884, 1.716, 20.982], [8.646, 5.284, 14.754], [2.777, 8.09, 18.369], [3.639, 9.736, 22.745], [0.138, 7.291, 22.798], [8.944, 0.509, 17.117], [0.302, 6.836, 16.896], [5.392, 9.684, 20.789], [5.385, 1.712, 20.985], [7.061, 5.229, 19.04], [8.888, 8.437, 22.372], [7.134, 5.849, 21.272], [7.809, 6.213, 13.295], [10.613, 5.79, 18.967], [3.634, 0.6, 21.268], [7.124, 4.482, 22.748], [1.891, 9.685, 20.784], [4.146, 6.562, 15.044], [5.381, 3.188, 22.373], [5.311, 7.788, 17.526], [10.584, 3.224, 18.989], [5.694, 9.481, 18.57], [8.875, 4.436, 20.79], [7.139, 7.29, 22.799], [1.881, 4.434, 20.788], [8.902, 9.745, 18.647], [0.127, 4.482, 22.744], [3.63, 4.485, 22.745], [6.358, 2.823, 15.185], [3.596, 5.61, 19.167], [7.078, 7.062, 16.875], [9.136, 3.538, 14.233], [9.306, 1.678, 14.079], [5.955, 7.052, 14.193], [9.693, 9.019, 15.055], [2.01, 2.758, 15.06], [3.797, 2.416, 15.74], [8.347, 9.249, 12.825], [7.14, 8.347, 15.148], [7.492, 7.462, 11.97], [4.556, 4.938, 17.01], [1.912, 5.68, 17.078], [8.887, 5.954, 16.963], [2.181, 6.268, 14.38], [0.841, 9.759, 15.709], [6.609, 5.527, 15.465], [4.009, 1.534, 17.512]]}, "run_times": ["melt and quench of 2 cells with the learned potential PET-MAD, 64 runs (162 atoms): 2,001 to 4,975 s each on 4 vCPUs (AMD EPYC, Intel Xeon).", "r²SCAN relaxation, 128 runs (162 atoms): 108 to 693 s each on 16 vCPUs (AMD EPYC, Intel Xeon).", "HSE06 single point, 4 runs (162 atoms): 415 to 692 s each on 16 vCPUs (AMD EPYC)."]}